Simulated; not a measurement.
{"formula": "BaLa8Ir5", "space_group": "C2/m", "property": "relaxed structure and formation energy", "method": {"name": "r²SCAN", "program": "our DFT code", "known_error": "On alloys and other crystals with few anions or none in our tests, it missed measured formation enthalpies by 0.05 eV per atom and volumes by 1.5% on average. Its competing phases and elements may have used any of our builds. Put on one zero, their energies agreed within 0.13 meV per atom in nine of ten, but about one magnetic run in fifty ended in another state."}, "notes": ["A learned potential took the relaxation's first steps, and DFT finished it. No distortion of lower symmetry was looked for, except any that an order of spins or orbitals brings, so the crystal may be unstable against one.", "The values with spin–orbit coupling rest on a further run, with no atom moved and the spins started along c. All the others leave it out. In our tests on six compounds, our DFT code and VASP differed by 0.01 eV per atom on average in the coupling's effect on the formation energy.", "The hull is built from a list of measured and predicted phases of these elements, in the same method. Most of those were relaxed by a learned potential and then loosely by DFT, which in a few left the potential's cell as it was.", "In our tests the cohesive energies of 22 transition metals missed by 0.4 eV per atom on average, and a compound carries its elements' errors in proportion.", "The states at the Fermi level are averaged over about 0.1 eV.", "A label such as La1 counts that element's sites, in the structure's order.", "The formation energy is relative to bcc Ba, double hcp La and fcc Ir.", "Our list of phases has no other structure of this formula, so none was compared."], "caution": "Some of these results are doubtful; see the notes after them.", "values": {"formation_energy_eV_per_atom": -0.668, "energy_above_hull_meV_per_atom": 16, "cohesive_energy_eV_per_atom": 5.6, "band_gap_eV": 0.0, "states_at_fermi_level_per_eV_per_atom": 0.73, "unenhanced_sommerfeld_coefficient_mJ_per_K2_per_mol_of_atoms": 1.72, "density_g_per_cm3": 7.71, "volume_Å3_per_atom": 33.99, "magnetic_order": "ferromagnetic", "kind_of_order_is_decided_in_this_method": false, "net_moment_μB_per_formula_unit": 0.36, "formation_energy_with_spin_orbit_eV_per_atom": -0.634, "band_gap_with_spin_orbit_eV": 0.0, "states_at_fermi_level_with_spin_orbit_per_eV_per_atom": 0.73, "dimensions_of_bonding": 3, "is_polar": false, "nearest_neighbours_Å": {"La–Ir": 2.83, "Ba–La": 4.28}, "neighbours": {"Ba": "10 La (2 at 4.28, 4 at 4.41 and 4 at 4.52 Å) and 2 Ba at 4.29 Å [cuboctahedron]", "La1": "4 Ir (1 at 2.83, 2 at 2.91 and 1 at 2.97 Å), 11 La at 3.86 to 4.29 Å and 1 Ba at 4.28 Å", "La2": "5 Ir (3 at 2.95 and 2 at 2.96 Å) and 2 La at 3.91 and 3.94 Å", "La3 and La4": "3 Ir at 2.85 to 2.88 Å, 9 La at 3.73 to 4.29 Å and 2 Ba at 4.41 to 4.52 Å", "Ir1": "6 La (2 at 2.86 and 4 at 2.91 Å) [octahedron, angles 84 to 96°]", "Ir2 and Ir3": "6 La at 2.83 to 2.97 Å and 1 Ir at 3.16 Å"}, "lowest_mixture_of_other_formulas": [{"formula": "La5Ir3", "space_group": "P4/ncc", "share_of_atoms": 0.889, "formation_energy_eV_per_atom": -0.729, "structure_is_from": "the Materials Project"}, {"formula": "Ba6Ir", "space_group": "Pnma", "share_of_atoms": 0.083, "formation_energy_eV_per_atom": -0.181, "structure_is_from": "Alexandria"}, {"formula": "La4Ir3", "space_group": "I-43d", "share_of_atoms": 0.028, "formation_energy_eV_per_atom": -0.76, "structure_is_by_analogy": true}], "energy_above_that_mixture_meV_per_atom": 16}, "structure": {"cell": {"a": 21.971, "b": 4.292, "c": 10.385, "beta": 103.65}, "sites": [["Ba", "2a", 0, 0, 0], ["La", "4i", 0.0727, 0, 0.6524], ["La", "4i", 0.2573, 0, 0.3378], ["La", "4i", 0.3206, 0, 0.0132], ["La", "4i", 0.4024, 0, 0.6397], ["Ir", "2d", 0, 0.5, 0.5], ["Ir", "4i", 0.1667, 0, 0.5074], ["Ir", "4i", 0.2024, 0, 0.8206]], "relaxed_in": "r²SCAN", "before_relaxation": {"source": "a calculated one from the Alexandria database", "space_group": "C2/m", "cell": {"a": 21.986, "b": 4.303, "c": 10.336, "beta": 103.66}, "sites": [["Ba", "2a", 0, 0, 0], ["La", "4i", 0.0723, 0, 0.6537], ["La", "4i", 0.2577, 0, 0.3386], ["La", "4i", 0.3212, 0, 0.0117], ["La", "4i", 0.4028, 0, 0.643], ["Ir", "2d", 0, 0.5, 0.5], ["Ir", "4i", 0.166, 0, 0.5051], ["Ir", "4i", 0.202, 0, 0.8216]]}}, "notes_on_the_results": {"notes": ["The magnetic order is undecided, since no order with opposed spins was tried. DFT often gives a metal weak moments that the real one lacks, so this one's may not be real."]}, "run_times": {"relaxation_and_ground_state": ["The learned potential PET-MAD, first guess at the structure, which DFT may not use (14 atoms): 23 s on 4 vCPUs (AMD EPYC).", "Our DFT code, r²SCAN single point, 2 runs (14 atoms): 32 s (80 k-points, light settings) and 69 s (24 k-points, spin-polarised) on 4 vCPUs (AMD EPYC).", "Our DFT code, r²SCAN single point, 4 runs (14 atoms): from 27 s (80 k-points, spin-polarised, light settings) to 2.2 min (192 k-points, spin-polarised) on 16 vCPUs, summing to 3.8 min.", "Our DFT code, r²SCAN relaxation (14 atoms, 96 k-points, spin-polarised, 6 steps): 2.3 min on 16 vCPUs (AMD EPYC).", "Our DFT code, r²SCAN single point with band energies (14 atoms, 192 k-points, bands at 168 k-points, spin-polarised): 3.2 min on 16 vCPUs (AMD EPYC).", "Our DFT code, r²SCAN single point with density of states (14 atoms, 60 k-points, 480-point k-mesh for the density of states, spin-polarised): 90 s on 16 vCPUs (AMD EPYC).", "Our DFT code, r²SCAN+SOC single point with density of states (14 atoms, 60 k-points, 480-point k-mesh for the density of states): 6.2 min on 16 vCPUs (AMD EPYC).", "Together these used 4.7 vCPU-hours."]}}